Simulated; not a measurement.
{"property": "XPS core-level shifts at a defect", "host": "zinc-blende CdTe", "formula": "CdTe", "space_group": "F-43m", "defect": "Sb on a site of Cd", "symbol": "Sb_Cd(+1)", "charge": 1, "series": ["Core-level shifts of the host's atoms around a guest on a site of Cd in zinc-blende CdTe"], "method": "Every value is calculated by DFT, and not measured, in the plane-wave PAW program VASP 6.6.1. The cell has 216 sites, on a lattice from r²SCAN in our DFT code, with one mean-value k-point, a cutoff of 320 eV and the PAW files Cd, Sb_d_GW and Te_GW. The start is the lowest state of this charge in an earlier search of many sites, shapes and spins, in r²SCAN and HSE06. Its relaxation is in the meta-GGA r²SCAN, as a closed shell. That state's bonds, charges and core levels are used to choose at most three atoms, within 5.5 Å of the defect. On that structure, r²SCAN, the screened hybrid HSE06 and the GGA PBEsol give each one's binding energy as the difference of two total energies (ΔSCF), without and with a whole core hole. Its electron leaves the cell, the valence electrons relax, and the atoms and the other core electrons are held. The hole has no spin, and there is no spin–orbit coupling. Such an energy holds a constant of the PAW file, so only its shift is given, from a reference in the same supercell. Our own code aligns each cell with the perfect one by its far atoms' core levels, and takes out the potential of a charged defect's images, as Kumagai and Oba's point charges (Phys. Rev. B 89, 195205) in the crystal's calculated static permittivity. Bader charges are from critic2, with the smooth valence density summed in the whole density's basins, so they can differ from all-electron ones. The warm-ups start from neutral atoms' density, which in a charged cell draws a harmless warning from VASP's mixer (BRMIX).", "definitions": "A positive shift is to a higher binding energy. It's that between two peaks of one sample, with one Fermi level, in the limit of few defects. A defect that moves the Fermi level also moves all the peaks together, which isn't counted. A charged defect's own potential is counted, with no screening by free carriers or by a nearby defect of the other sign. The initial-state part is from the Kohn–Sham core level in the ground state, and the screening part is the rest, which is negative where the electrons screen the hole better than at the reference. The final state is the one that an SCF with a closed shell reached, and there are no satellites, widths or intensities. Few atoms lie beside a dilute defect, so a shift doesn't show that its peak could be seen. A small v is a vacancy.", "lab_check": "This method missed its lab check, whose mark was a mean miss of 25%. On 36 shifts of a host's atom with one or two known bonds changed, r²SCAN's mean miss was 0.63 eV, or 56% of the measured shifts' mean size (59% in HSE06 and 52% in PBEsol). Of the 34 that were measured at 0.3 eV or more, it gave 33 the right sign and 1 almost no shift, but it gave the smaller shift of Si–H in silicon the wrong sign. All are lines of O, C, Si, Ge or As, so no metal's line was checked, and none was measured at a lone defect in a bulk crystal. They are of the same bond at a surface, at an interface or in a film, where its strain, screening and charge differ. Our shift was too large in 13 of the 14 where our defect was charged (mostly O–H), and too small in 15 of the 22 where it was neutral. On 6 shifts between two forms of a guest, mostly in heavily doped or implanted samples, r²SCAN's mean miss was 2.55 eV (89%), with every sign right. Most of that miss is from two shifts in SiO₂ between forms of opposite charge, which it made about 2.5 times too large.", "known_error": "In our tests in r²SCAN, a cell about twice as large moved 35 shifts at 16 charged defects by a mean 0.02 eV (1.5% of their mean size) and at most 0.08, and 12 shifts at 6 neutral ones by a mean 0.04 eV (6%) and at most 0.15, at a deep defect in silicon. A cutoff of 600 eV with harder PAW files for the light elements moved 20 shifts by a mean 0.01 eV (0.7%). Like atoms' core levels in the perfect cells differ by up to 0.04 eV, and mostly by under 0.01, so a shift of under 0.1 eV means little. Searching 47 defects again, with three times the random moves, found a state that was over 0.1 eV lower at 5 of their 154 stable charges (3%), all in oxides.", "notes": ["Sb's own line isn't given, as this defect is the reference for Sb's other forms in this crystal."], "run_times": ["r²SCAN relaxation in VASP, with core levels and a triplet's single point (216 atoms): 3,714 s on 16 vCPUs (Intel Xeon).", "r²SCAN relaxation of the perfect cell in VASP, with core levels (216 atoms): 1,719 s on 16 vCPUs (AMD EPYC).", "r²SCAN single point in VASP, and its Bader charges in critic2, 2 runs (216 atoms): 1,806 to 2,111 s each on 16 vCPUs (AMD EPYC).", "r²SCAN single points without a core hole and with each, in VASP, from a semilocal warm-up, 3 runs (216 atoms): 1,744 to 4,147 s each on 16 vCPUs (Intel Xeon).", "HSE06 single point without a core hole, in VASP, from a semilocal warm-up, 2 runs (216 atoms): 5,432 to 11,162 s each on 16 vCPUs (Intel Xeon).", "HSE06 single point with a core hole, in VASP, from a semilocal warm-up, 4 runs (216 atoms): 4,794 to 10,787 s each on 16 vCPUs (AMD EPYC, Intel Xeon).", "PBEsol single points without a core hole and with each, in VASP, from a semilocal warm-up, 3 runs (216 atoms): 1,318 to 3,629 s each on 16 vCPUs (AMD EPYC, Intel Xeon).", "PBEsol single point without a core hole, in VASP, from a semilocal warm-up (216 atoms): 646 s on 16 vCPUs (Intel Xeon)."]}